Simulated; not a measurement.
{"formula": "Ge2SeS", "space_group": "P2_1/m", "property": "point defect", "of": {"defect": "Se on S's site"}, "method": {"name": "r²SCAN+rVV10 supercell at one k-point, searched from several starting structures in PBEsol, corrected for its size, and set against HSE06's band edges", "program": "VASP 6.6.1, with our DFT code for the band edges and the permittivity, and pydefect 0.10.1 for the correction", "known_error": "This sort of defect wasn't checked systematically, but donors' levels deeper than 0.1 eV were 0.4 eV from measured ones on average, and anion vacancies' 0.6 eV; formation energies were 0.5 eV off for Schottky and Frenkel pairs, nearly all in halides, and a like calculation of neutral oxygen vacancies was 0.8 eV off."}, "notes": ["Charges from +2 to −2 were calculated, in a supercell of 48 atoms whose images lie 9.7 Å apart. There, at one mean-value k-point, away from Γ, VASP relaxed 13 defect structures with PBEsol, and then, with r²SCAN+rVV10, the best at each charge that the defect held. A relaxation stops, often at its first step in the second functional, once it is predicted to gain under 4 meV more in the first or 8 meV in the second, and that gain is counted. One that runs out of steps may have up to 50 meV left. The size correction (after Kumagai and Oba) uses a static permittivity of 17 to 22 by axis.", "An electron that might trap itself beside it wasn't sought. Only the nearest neighbours are listed, so longer bonds may be left out.", "The remaining notes are on the crystal's structure and ground state.", "The gap in r²SCAN+rVV10 is typically 20 to 30% too narrow, by our tests."], "caution": "Some of these results are doubtful; see the notes after them.", "values": {"host_band_gap_eV": 1.54, "stable_charges": [0], "transition_levels": [], "formation_energy_with_fermi_level_at_valence_band_top_eV": {"0": 0.08}, "formation_energy_with_fermi_level_in_mid_gap_eV": 0.08, "growth_for_these_energies": {"favours_the_defect": "most", "chemical_potentials_from_elements_at_0_K_eV": {"Se": -0.48, "S": -0.6}, "in_equilibrium_with": ["the phases into which the crystal would decompose, in its place", "solid GeSe from Alexandria"]}}, "structure": {"cell": {"a": 4.499, "b": 3.708, "c": 10.725, "beta": 90.54}, "sites": [["Ge", "2e", 0.1103, 0.25, 0.3669], ["Ge", "2e", 0.3631, 0.25, 0.8847], ["Se", "2e", 0.5082, 0.25, 0.6536], ["S", "2e", 0.9856, 0.25, 0.1462]], "relaxed_in": "r²SCAN+rVV10", "starting_structure": "an ordered model of a disordered alloy, made by putting other elements into a structure from the Materials Project or the Crystallography Open Database and relaxing it with the learned potential PET-OMat"}, "ground_state": {"method": "r²SCAN+rVV10", "program": "our DFT code", "energy_above_hull_meV_per_atom": 30, "magnetic_order": "none"}, "repeats": [{"of": "the study of a defect", "report": ["With r²SCAN+rVV10, our DFT code recomputed the charge states that are stable or nearly so, on VASP's structures, with its own PAW files and elemental energies. The conditions of growth, the permittivity and HSE06's shift of the band edges weren't recomputed. Our DFT code's orbitals weren't examined, so VASP's runs decide which states count, and which of them move with a band edge. VASP's values are in brackets. Counting from the valence-band top, it has no level in the gap. The defect's formation energy in mid-gap is 0.03 eV (0.08 eV).", "VASP finds no donor level, and the states that our DFT code repeated give none. VASP finds no acceptor level, and the states that our DFT code repeated give none."], "run_times": {"this_calculation": ["Our DFT code, r²SCAN+rVV10 single point, 2 runs (48 atoms, 1 k-point): 17 to 24 s each on 4 vCPUs (AMD EPYC).", "Our DFT code, r²SCAN+rVV10 single point with band energies, 2 runs (8 atoms, 120 k-points): 9 s (bands at 4 k-points) and 14 s (bands at 26 k-points) on 4 vCPUs (AMD EPYC).", "Together these used 4.3 vCPU-minutes."]}}], "notes_on_the_results": {"notes": ["Aligned by the mean electrostatic potential, HSE06's valence-band top lies 0.16 eV below r²SCAN+rVV10's, and its conduction-band bottom 0.19 eV above r²SCAN+rVV10's, whose gap is 1.20 eV with the supercell's settings. Unless it is said below, a deep level stays put while those edges move, so its depth changes by that edge's shift.", "The defect is neutral at every Fermi level, with no level in the gap.", "At a charge of 0, it has 3 Ge at 2.54 to 2.57 Å, where S had 3 Ge at 2.44 Å.", "These energies put the crystal 30 meV per atom above its competing phases of other formulas, so it is taken as level with them, which narrows the chemical potentials' range or fixes them."]}, "run_times": {"this_property": ["Our DFT code, r²SCAN single point, 2 runs (8 atoms): 7 s (60 k-points) and 12 s (200 k-points) on 4 vCPUs (AMD EPYC).", "Our DFT code, r²SCAN single point with band energies, 3 runs (8 atoms): from 6 s (60 k-points, bands at 24 k-points) to 16 s (60 k-points, bands at 110 k-points) on 4 vCPUs (AMD EPYC), summing to 33 s.", "Our DFT code, HSE06 single point with band energies (8 atoms, 96 k-points, bands at 4 k-points): 1.8 min on 16 vCPUs (AMD EPYC).", "Our DFT code, r²SCAN DFPT Γ-point phonons, permittivity and Born charges with their ground state (8 atoms, 120 k-points, 360-point k-mesh for the density and further k-points of its own for the field's response): 2.0 min on 16 vCPUs (AMD EPYC).", "pydefect, finite-size charge corrections, 12 runs: 2 to 3 s each on 4 vCPUs, summing to 27 s.", "Its runs, timed or not, include those on the perfect crystal, and any on an element, but not those behind its hull of competing phases."]}}